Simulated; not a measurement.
{"material": "monolayer MoSe₂ on VS₂", "family": "contacts to monolayer semiconductors", "design": {"channel": "MoSe2", "contact": "VS2", "face": null}, "system": "monolayer MoSe₂ on VS₂", "channel": "MoSe₂", "contact": "VS₂", "contact_structure": "1T", "contact_face": "(0001)", "method": "One unstrained sheet on a slab of the contact, relaxed in r²SCAN+rVV10 by our DFT code, with 0.1 eV of Gaussian smearing, from a structure that the learned potential PET-MAD had chosen and relaxed. The free sheet's HSE06 band edges, with spin–orbit shifts from r²SCAN in VASP, are placed by the electrostatic potential at the sheet's innermost atoms. The values are the cells' weighted mean.", "check_against_measurements": {"summary": "Against published spectra of 18 monolayers on clean conductors (such as those of Bruix et al.), hole barriers were 0.20 eV off (root mean square, and 0.64 at worst), and the change from one channel to another 0.13 eV off, while three monolayer transistors' electron barriers (Xing et al. and Liu et al.) were 0.16 to 0.63 eV under the calculated ones. The change from one contact to another is much less sure: in those spectra it was 0.23 eV off, no better than predicting no change (0.20), and in devices, mostly of thicker flakes that were calculated as one sheet, it was 0.34 eV off against 0.42, a gain that rests on one laboratory's series, with only 5 of 14 large calculated changes measured at half their size or more. One more measured contact gave no result, as its relaxation didn't settle. A later comparison, with one spectrum each of MoSSe, WSSe, PtTe₂, phosphorene, arsenene and PbI₂ (such as that of Sakano et al.), was worse: their hole barriers were 0.38 eV off (0.73 for phosphorene), and a change of channel 0.41 eV, against 0.73 for predicting none. Beyond those, only the dichalcogenides of Mo and W, PtSe₂, InSe and GaSe were compared. The other properties, the metallic compounds and most of the other contacts weren't.", "properties": {"electron barrier": {"bar": "missed, with an error of 0.23 eV in a change of contact in spectra, against 0.20 for predicting no change, though it met the bar in devices and, over all the spectra, for a change of channel", "least_change_taken_as_resolved": "0.45 eV"}, "hole barrier": {"bar": "missed, with an error of 0.23 eV in a change of contact in spectra, against 0.20 for predicting no change, though it met the bar in devices and, over all the spectra, for a change of channel", "least_change_taken_as_resolved": "0.45 eV"}}, "failed": {"a barrier's change between two contacts, against spectra": "an error in a change of 0.23 eV, against a bar of 0.40 and 0.20 for predicting no change, though it beat that against devices"}}, "limits": "This is an ideal, clean and static contact to an undoped sheet, unlike a metal that is evaporated straight onto one. The free sheet's edges are moved rigidly, which leaves out the contact's screening of the gap and the mixing of their states. Barriers read from transistors can be far lower. Only Fe, Co and Ni have spin, and no charge density wave is looked for. The sheet can shift one thin slab's work function by up to about 0.3 eV.", "definitions": "The electron barrier is the sheet's conduction edge less the Fermi level, and the hole barrier the Fermi level less its valence edge. The spacing is between the two facing planes of atoms. The work of separation parts the two without letting either relax.", "free_sheet": {"lattice_A": [3.304, 3.304], "ionisation_energy_eV": 5.622, "electron_affinity_eV": 3.817}, "values": {"electron_barrier_eV": 1.478, "hole_barrier_eV": 0.327, "work_function_of_slab_underside_eV": 5.664, "vacuum_level_change_on_adding_sheet_eV": -0.363, "rigid_work_of_separation_J_per_m2": 0.32, "spacing_between_outer_planes_A": 3.334}, "cells": [{"contact_thickness": "2 layers", "contact_strains": [-0.003, -0.003], "area_A2": 113.42, "weight": 1, "values": {"electron_barrier_eV": 1.478, "hole_barrier_eV": 0.327, "work_function_of_slab_underside_eV": 5.664, "vacuum_level_change_on_adding_sheet_eV": -0.363, "rigid_work_of_separation_J_per_m2": 0.32, "spacing_between_outer_planes_A": 3.334}, "largest_force_eV_per_A": 0.029, "structure_from_learned_potential": {"cell_A": [[0.0, 11.444, 0.0], [-9.911, -5.722, 0.0], [0.0, 0.0, 29.709]], "symbols": ["Mo", "Se", "Se", "Mo", "Se", "Se", "Mo", "Se", "Se", "Mo", "Se", "Se", "Mo", "Se", "Se", "Mo", "Se", "Se", "Mo", "Se", "Se", "Mo", "Se", "Se", "Mo", "Se", "Se", "Mo", "Se", "Se", "Mo", "Se", "Se", "Mo", "Se", "Se", "S", "S", "S", "S", "S", "S", "S", "S", "S", "S", "S", "S", "S", "V", "V", "V", "V", "V", "V", "V", "V", "V", "V", "V", "V", "V", "S", "S", "S", "S", "S", "S", "S", "S", "S", "S", "S", "S", "S", "S", "S", "S", "S", "S", "S", "S", "S", "S", "S", "S", "S", "S", "V", "V", "V", "V", "V", "V", "V", "V", "V", "V", "V", "V", "V", "S", "S", "S", "S", "S", "S", "S", "S", "S", "S", "S", "S", "S"], "positions_A": [[-17.302, 1.217, 21.05], [-17.303, 3.124, 22.708], [-17.302, 3.131, 19.398], [-14.004, 1.215, 21.052], [-14.001, 3.122, 22.709], [-14.0, 3.122, 19.394], [-15.651, 4.077, 21.052], [-15.655, 5.984, 22.706], [-15.65, 5.982, 19.393], [-17.306, 6.939, 21.046], [-17.305, 8.844, 22.703], [-17.303, 8.844, 19.387], [-12.349, 4.073, 21.052], [-12.348, 5.98, 22.708], [-12.341, 5.977, 19.398], [-14.001, 6.932, 21.05], [-14.005, 8.841, 22.705], [-14.0, 8.835, 19.396], [-15.655, 9.796, 21.046], [-15.653, 11.702, 22.706], [-15.651, 11.707, 19.393], [-9.043, 4.075, 21.046], [-9.042, 5.981, 22.705], [-9.036, 5.988, 19.396], [-10.694, 6.934, 21.054], [-10.698, 8.844, 22.706], [-10.696, 8.845, 19.406], [-12.354, 9.797, 21.054], [-12.352, 11.705, 22.708], [-12.357, 11.703, 19.397], [-9.045, 9.803, 21.054], [-9.046, 11.709, 22.706], [-9.052, 11.711, 19.395], [-10.701, 12.66, 21.05], [-10.695, 14.566, 22.706], [-10.698, 14.567, 19.393], [-0.024, 0.017, 15.94], [-0.772, 3.096, 15.918], [-3.063, 0.908, 15.942], [-5.349, -1.308, 15.962], [-7.643, -3.515, 15.943], [-1.523, 6.173, 15.942], [-3.813, 3.986, 15.941], [-6.105, 1.778, 15.958], [-8.393, -0.438, 15.941], [-2.299, 9.262, 15.961], [-4.58, 7.057, 15.961], [-6.876, 4.859, 15.958], [-9.16, 2.651, 15.958], [-1.286, 1.33, 14.471], [-2.045, 4.421, 14.471], [-4.334, 2.22, 14.487], [-6.61, 0.012, 14.496], [-8.898, -2.191, 14.472], [-2.806, 7.498, 14.5], [-5.098, 5.301, 14.496], [-7.381, 3.094, 14.505], [-9.661, 0.891, 14.486], [-3.57, -0.87, 14.5], [-5.852, -3.07, 14.501], [-8.146, 6.17, 14.487], [-0.522, 9.689, 14.495], [-1.792, -0.435, 13.037], [-2.555, 2.656, 13.025], [-4.835, 0.452, 13.042], [-7.113, -1.748, 13.038], [-9.409, -3.954, 13.025], [-3.316, 5.744, 13.037], [-5.604, 3.539, 13.044], [-7.879, 1.336, 13.044], [-0.257, 4.858, 13.025], [-4.074, 8.816, 13.047], [-6.36, 6.617, 13.042], [-8.649, 4.408, 13.043], [-1.025, 7.935, 13.041], [0.0, 0.0, 9.911], [-0.762, 3.081, 9.911], [-3.05, 0.88, 9.911], [-5.337, -1.32, 9.911], [-7.624, -3.521, 9.911], [-1.525, 6.162, 9.911], [-3.812, 3.962, 9.911], [-6.099, 1.761, 9.911], [-8.386, -0.44, 9.911], [-2.287, 9.243, 9.911], [-4.574, 7.043, 9.911], [-6.862, 4.842, 9.911], [-9.149, 2.641, 9.911], [-1.271, 1.32, 8.458], [-2.033, 4.402, 8.458], [-4.32, 2.201, 8.458], [-6.607, 0.0, 8.458], [-8.894, -2.201, 8.458], [-2.795, 7.483, 8.458], [-5.083, 5.282, 8.458], [-7.37, 3.081, 8.458], [-9.657, 0.88, 8.458], [-3.558, -0.88, 8.458], [-5.845, -3.081, 8.458], [-8.132, 6.162, 8.458], [-0.508, 9.684, 8.458], [-1.779, -0.44, 7.0], [-2.541, 2.641, 7.0], [-4.828, 0.44, 7.0], [-7.116, -1.761, 7.0], [-9.403, -3.962, 7.0], [-3.304, 5.722, 7.0], [-5.591, 3.521, 7.0], [-7.878, 1.32, 7.0], [-0.254, 4.842, 7.0], [-4.066, 8.803, 7.0], [-6.353, 6.602, 7.0], [-8.64, 4.402, 7.0], [-1.016, 7.923, 7.0]]}, "structure_after_dft": {"cell_A": [[0.0, 11.444, 0.0], [-9.911, -5.722, 0.0], [0.0, 0.0, 29.709]], "symbols": ["Mo", "Se", "Se", "Mo", "Se", "Se", "Mo", "Se", "Se", "Mo", "Se", "Se", "Mo", "Se", "Se", "Mo", "Se", "Se", "Mo", "Se", "Se", "Mo", "Se", "Se", "Mo", "Se", "Se", "Mo", "Se", "Se", "Mo", "Se", "Se", "Mo", "Se", "Se", "S", "S", "S", "S", "S", "S", "S", "S", "S", "S", "S", "S", "S", "V", "V", "V", "V", "V", "V", "V", "V", "V", "V", "V", "V", "V", "S", "S", "S", "S", "S", "S", "S", "S", "S", "S", "S", "S", "S", "S", "S", "S", "S", "S", "S", "S", "S", "S", "S", "S", "S", "S", "V", "V", "V", "V", "V", "V", "V", "V", "V", "V", "V", "V", "V", "S", "S", "S", "S", "S", "S", "S", "S", "S", "S", "S", "S", "S"], "positions_A": [[-17.298, 1.219, 20.915], [-17.3, 3.126, 22.575], [-17.298, 3.134, 19.263], [-14.003, 1.215, 20.917], [-13.998, 3.122, 22.575], [-13.998, 3.121, 19.257], [-15.647, 4.079, 20.917], [-15.652, 5.986, 22.571], [-15.647, 5.98, 19.254], [-17.302, 6.939, 20.908], [-17.302, 8.844, 22.566], [-17.301, 8.844, 19.246], [-12.344, 4.071, 20.917], [-12.344, 5.979, 22.575], [-12.337, 5.974, 19.264], [-13.996, 6.931, 20.915], [-14.003, 8.84, 22.572], [-13.998, 8.833, 19.26], [-15.652, 9.796, 20.909], [-15.652, 11.702, 22.572], [-15.65, 11.708, 19.255], [-9.04, 4.075, 20.908], [-9.036, 5.98, 22.572], [-9.033, 5.99, 19.259], [-10.69, 6.934, 20.92], [-10.694, 8.844, 22.577], [-10.695, 8.845, 19.276], [-12.352, 9.796, 20.92], [-12.35, 11.705, 22.575], [-12.359, 11.702, 19.263], [-9.041, 9.803, 20.92], [-9.043, 11.712, 22.571], [-9.052, 11.71, 19.258], [-10.7, 12.66, 20.914], [-10.69, 14.566, 22.571], [-10.696, 14.565, 19.254], [-0.051, -0.024, 15.906], [-0.76, 3.079, 15.893], [-3.069, 0.901, 15.916], [-5.313, -1.32, 15.968], [-7.631, -3.547, 15.924], [-1.495, 6.166, 15.919], [-3.805, 4.019, 15.91], [-6.069, 1.775, 15.913], [-8.337, -0.474, 15.911], [-2.297, 9.222, 15.967], [-4.585, 7.061, 15.97], [-6.887, 4.861, 15.915], [-9.15, 2.608, 15.915], [-1.382, 1.361, 14.462], [-1.94, 4.47, 14.462], [-4.259, 2.361, 14.488], [-6.44, -0.014, 14.454], [-8.872, -2.312, 14.461], [-2.876, 7.439, 14.474], [-5.152, 5.429, 14.456], [-7.372, 3.088, 14.475], [-9.554, 0.743, 14.487], [-3.484, -0.937, 14.474], [-5.839, -2.998, 14.474], [-8.294, 6.152, 14.489], [-0.597, 9.547, 14.454], [-1.787, -0.457, 13.017], [-2.543, 2.672, 12.986], [-4.794, 0.459, 13.032], [-7.096, -1.761, 13.016], [-9.428, -3.978, 12.987], [-3.312, 5.735, 13.016], [-5.59, 3.561, 13.034], [-7.843, 1.301, 13.037], [-0.224, 4.825, 12.986], [-4.065, 8.801, 13.018], [-6.386, 6.622, 13.031], [-8.672, 4.384, 13.036], [-1.014, 7.881, 13.033], [0.0, 0.0, 10.055], [-0.762, 3.081, 10.055], [-3.05, 0.88, 10.055], [-5.337, -1.32, 10.055], [-7.624, -3.521, 10.055], [-1.525, 6.162, 10.055], [-3.812, 3.962, 10.055], [-6.099, 1.761, 10.055], [-8.386, -0.44, 10.055], [-2.287, 9.243, 10.055], [-4.574, 7.043, 10.055], [-6.862, 4.842, 10.055], [-9.149, 2.641, 10.055], [-1.271, 1.32, 8.61], [-2.033, 4.402, 8.61], [-4.32, 2.201, 8.61], [-6.607, 0.0, 8.61], [-8.894, -2.201, 8.61], [-2.795, 7.483, 8.61], [-5.083, 5.282, 8.61], [-7.37, 3.081, 8.61], [-9.657, 0.88, 8.61], [-3.558, -0.88, 8.61], [-5.845, -3.081, 8.61], [-8.132, 6.162, 8.61], [-0.508, 9.684, 8.61], [-1.779, -0.44, 7.151], [-2.541, 2.641, 7.151], [-4.828, 0.44, 7.151], [-7.116, -1.761, 7.151], [-9.403, -3.962, 7.151], [-3.304, 5.722, 7.151], [-5.591, 3.521, 7.151], [-7.878, 1.32, 7.151], [-0.254, 4.842, 7.151], [-4.066, 8.803, 7.151], [-6.353, 6.602, 7.151], [-8.64, 4.402, 7.151], [-1.016, 7.923, 7.151]]}}], "notes_on_the_results": {"notes": ["the contact's top layer has distorted, by up to 0.17 Å, as in a charge density wave that fits this cell or by the sheet's pull, while the slab's bottom was held flat, so the barriers and the step in the vacuum level include any change that this makes in the contact"]}, "run_times": ["starting structure from the learned potential PET-MAD (114 atoms): 38 s on 16 vCPUs (AMD EPYC).", "r²SCAN+rVV10 relaxation in our DFT code (114 atoms): 879 s on 60 vCPUs (AMD EPYC).", "r²SCAN+rVV10 single point in our DFT code (114 atoms): 203 s on 60 vCPUs (AMD EPYC).", "r²SCAN+rVV10 single points on the whole and its two parts in our DFT code (114 atoms): 177 s on 60 vCPUs (AMD EPYC)."]}